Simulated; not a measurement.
{"formula": "C13H13N3OS", "space_group": "P2_1", "property": "orbital make-up of the electronic states", "method": {"name": "r²SCAN+rVV10, with Löwdin's projections of the states", "program": "our DFT code", "known_error": "In our tests on 61 crystals, our DFT code and VASP agreed within 0.05 eV on a centre and 1 point on a share nine times in ten, but another choice of orbitals often changes a share by 10 to 60% of itself, and typically moves a centre by 0.1 eV, or by 0.3 for an early metal's d and 0.7 for a metal's p."}, "notes": ["Our DFT code projects the states on free atoms' orbitals, made orthogonal by Löwdin's method, and our own script averages over energy, so counts and shares are approximate.", "A shell's centre is the mean energy of the middle 80% of its filled states, over all its element's atoms, and its marks are the means around their 10% and 90% points. Its count includes its share of the bonds, so a formally empty shell has one too.", "Energies are from the valence-band top, and states are counted down to −12 eV. A shell may have gaps between its marks, so its centre is a mean and needn't be a level. Weight in a distant band can pull a mark far out, and the centre too.", "The shares of the highest filled and the lowest empty state are means over any states that are degenerate with them. Those within 0.3 eV can differ, since a flatter band nearby can outweigh that state.", "The rest of the states lies in shells that aren't named, such as most elements' outer s, or in no orbital, as between the atoms.", "The remaining notes are on the crystal's structure and ground state.", "In a crystal of molecules, the gap in r²SCAN+rVV10 was typically 35 to 45% narrower than by G₀W₀ in our tests."], "caution": "Some of these results are doubtful; see the notes after them.", "structure": {"cell": {"a": 9.031, "b": 5.103, "c": 12.437, "beta": 91.88}, "sites": [["C", "2a", 0.0224, 0, 0.178], ["C", "2a", 0.0079, 0.4744, 0.7151], ["C", "2a", 0.048, 0.3314, 0.8971], ["C", "2a", 0.1063, 0.2799, 0.6796], ["C", "2a", 0.1346, 0.2521, 0.5691], ["C", "2a", 0.146, 0.1421, 0.8654], ["C", "2a", 0.1782, 0.1087, 0.7557], ["C", "2a", 0.2307, 0.0658, 0.5338], ["C", "2a", 0.266, 0.4737, 0.3147], ["C", "2a", 0.2791, 0.9139, 0.718], ["C", "2a", 0.3039, 0.8978, 0.6075], ["C", "2a", 0.3514, 0.7381, 0.7927], ["C", "2a", 0.4017, 0.7107, 0.1781], ["H", "2a", 0.042, 0.1047, 0.3446], ["H", "2a", 0.0253, 0.3516, 0.9817], ["H", "2a", 0.0993, 0.1481, 0.1514], ["H", "2a", 0.0777, 0.3825, 0.5125], ["H", "2a", 0.1558, 0.5112, 0.2793], ["H", "2a", 0.198, 0.0188, 0.9267], ["H", "2a", 0.2534, 0.0421, 0.4494], ["H", "2a", 0.2635, 0.4839, 0.4019], ["H", "2a", 0.3013, 0.2784, 0.2899], ["H", "2a", 0.3306, 0.7563, 0.878], ["H", "2a", 0.4302, 0.7656, 0.3382], ["H", "2a", 0.4358, 0.6136, 0.6269], ["H", "2a", 0.4751, 0.4421, 0.9201], ["O", "2a", 0.3979, 0.7228, 0.5661], ["N", "2a", 0.3691, 0.6712, 0.2809], ["N", "2a", 0.4403, 0.5548, 0.7619], ["N", "2a", 0.4998, 0.9036, 0.1581], ["S", "2a", 0.3254, 0.5344, 0.0759]], "relaxed_in": "r²SCAN+rVV10", "starting_structure": "a measured one from the Crystallography Open Database"}, "values": {"filled_shells": {"C 2p": {"electrons_per_atom": 2.7, "centre_eV": -5.28, "lower_mark_eV": -9.6, "upper_mark_eV": -1.5}, "H 1s": {"electrons_per_atom": 0.6, "centre_eV": -6.37, "lower_mark_eV": -10.3, "upper_mark_eV": -3.2}, "O 2p": {"electrons_per_atom": 4.6, "centre_eV": -5.39, "lower_mark_eV": -9.6, "upper_mark_eV": -2.0}, "N 2p": {"electrons_per_atom": 3.3, "centre_eV": -5.8, "lower_mark_eV": -10.1, "upper_mark_eV": -0.9}, "S 3p": {"electrons_per_atom": 4.4, "centre_eV": -1.39, "lower_mark_eV": -4.8, "upper_mark_eV": -0.3}}, "shares_within_0.3_eV_of_the_valence_band_top_percent": {"C 2p": 51, "N 2p": 23, "S 3p": 19, "O 2p": 5, "the rest": 1}, "shares_within_0.3_eV_of_the_conduction_band_bottom_percent": {"C 2p": 71, "N 2p": 18, "S 3p": 4, "O 2p": 3, "H 1s": 1, "the rest": 3}, "shares_of_the_highest_filled_state_percent": {"C 2p": 48, "S 3p": 25, "N 2p": 21, "O 2p": 4, "the rest": 1}, "shares_of_the_lowest_empty_state_percent": {"C 2p": 77, "N 2p": 13, "O 2p": 3, "S 3p": 1, "H 1s": 1, "the rest": 4}}, "ground_state": {"method": "r²SCAN+rVV10", "program": "our DFT code", "energy_above_hull_meV_per_atom": 206, "magnetic_order": "none"}, "notes_on_the_results": {"notes": ["What a shell has below the lowest energy that is counted, as in the 2s bands of N, O and F, is left out, so its count can be short. That limit may run through a band here, so the marks and centres of H 1s and N 2p may depend on it."]}, "run_times": {"this_property": ["Our DFT code, r²SCAN+rVV10 single point with density of states (62 atoms, 45 k-points, 330-point k-mesh for the density of states): 2.0 min on 16 vCPUs (AMD EPYC)."]}}